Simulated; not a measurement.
{"formula": "Ta", "space_group": "Im-3m", "property": "the elastic constants, and the bulk, shear and Young's moduli, in a hybrid", "method": {"name": "small strains in a hybrid, starting from the crystal as relaxed in PBE0", "program": "dft", "run_in": "PBE0", "in_general": "The crystal is strained slightly along each independent direction, in the hybrid that relaxed it and its own magnetic order. Each cell's atoms are relaxed on a coarse k-mesh, and r²SCAN's change of stress on a fine one corrects for that, except in a magnetic or correlated insulator, or where a strain nearly closes r²SCAN's gap. The moduli are Hill's means at 0 K. The DFT code relaxes the crystal and each strained cell's atoms, and gives the stresses. Our own scripts combine them and fit the constants."}, "caution": "Some of these results are doubtful; see the notes after them.", "structure": {"cell": {"a": 3.31}, "sites": [["Ta", "2a", 0, 0, 0]], "relaxed_in": "PBE0", "starting_structure": "a measured one from the Crystallography Open Database"}, "values": {"bulk_modulus_in_GPa": null, "shear_modulus_in_GPa": null, "Young's_modulus_in_GPa": null}, "notes_on_the_results": {"notes": ["There are no reliable elastic constants in PBE0. A strained cell lies 2.1 meV per atom lower than it would if its stress were linear in the strain, so the stresses give no reliable elastic constants. That can happen where a strain lets an open shell's orbitals or spins settle into another state, or where the crystal is near an instability.", "A linear fit to the stresses all the same gives, in GPa, C₁₁ = 269, C₁₂ = 158, C₄₄ = 91.2 (atoms relaxed under strains of about 2%). Hill's mean of those gives a bulk modulus of 195 GPa and a shear modulus of 74.7 GPa. These numbers may be far off, and don't count as results."]}, "run_times": {"this_calculation": ["r²SCAN relaxation in a fixed cell for the elastic constants, 2 runs (1 atom, 28×28×28 k-mesh, spin-polarised, 1 step): 12 s each on 4 vCPUs (Intel Xeon).", "r²SCAN relaxation in a fixed cell for the elastic constants, 4 runs (1 atom, 28×28×28 k-mesh, spin-polarised, 1 step): 19 to 30 s each on 16 vCPUs, summing to 1.7 min.", "PBE0 relaxation in a fixed cell for the elastic constants, 6 runs (1 atom, 14×14×14 k-mesh, spin-polarised, 1 step): 37 s to 2.8 min each on 16 vCPUs, summing to 10 min.", "r²SCAN single point for the elastic constants, 8 runs (1 atom): from 1 s (14×14×14 k-mesh) to 10 s (28×28×28 k-mesh) on 4 vCPUs (Intel Xeon), summing to 34 s.", "PBE0 single point for the elastic constants, 2 runs (1 atom, 16×16×16 k-mesh): 1.8 to 1.9 min each on 16 vCPUs.", "Together these used 4.3 vCPU-hours."]}}